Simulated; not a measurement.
{"formula": "ZnSe", "space_group": "F-43m", "property": "relaxed structure and ground state", "method": {"name": "B3LYP", "program": "dft", "in_general": "The crystal is relaxed with density functional theory in a plane-wave PAW code, using B3LYP, a hybrid functional that was fitted to molecules, with a fifth of exact exchange, with spin. DFT starts from a learned potential's guess (PET-MAD or PET-OMat) where that lies near the starting structure, and from the starting structure too where the guess goes far. A few collinear magnetic orders are tried wherever a moment survives, and the relaxation keeps the starting symmetry unless such an order lowers it. All this is at 0 K, for perfectly ordered crystals, without zero-point energy, spin–orbit coupling, a Hubbard U or long-range dispersion forces. Here r²SCAN relaxes each crystal first and searches its magnetic orders. B3LYP then relaxes it again on a coarser k-mesh, and its energy is corrected to the usual mesh by the change that r²SCAN shows between the two. In HSE06, where we tested it, that leaves an error of about 2 meV per atom in an insulator, and up to 20 in a metal. Where both functionals give a crystal no moments and a gap of over 0.15 eV, and r²SCAN shows that the coarser mesh displaces its structure, that is corrected in the same way."}, "structure": {"cell": {"a": 5.781}, "sites": [["Zn", "4a", 0, 0, 0], ["Se", "4c", 0.25, 0.25, 0.25]], "relaxed_in": "B3LYP", "starting_structure": "a measured one from the Crystallography Open Database", "before_relaxation": {"space_group": "F-43m", "cell": {"a": 5.668}, "sites": [["Zn", "4a", 0, 0, 0], ["Se", "4c", 0.25, 0.25, 0.25]]}}, "values": {"volume_Å3_per_atom": 24.14, "density_g_per_cm3": 4.96, "formation_energy_eV_per_atom": -0.918, "band_gap_eV": 2.34, "least_direct_gap_eV": 2.34, "magnetic_order": "none"}, "measured": ["Measured at an unlisted temperature: a = 5.668 Å (Wyckoff, Crystal Structures, volume 1, 1963; COD 9008857). The relaxed volume is 6.1% larger."], "notes_on_the_results": {"notes": ["Relaxed ZnSe: space group F-43m, 2 atoms in the primitive cell, 24.14 Å³ per atom, 4.96 g/cm³", "Neighbours: Zn has 4 Se at 2.50 Å [ZnSe₄ tetrahedron]. Se has 4 Zn at 2.50 Å.", "Formation energy: −0.918 eV per atom, from hcp Zn (space group P6_3/mmc) and trigonal Se (space group P3_121).", "Magnetism: no moments.", "r²SCAN had relaxed the crystal to 22.74 Å³ per atom.", "Band gap (B3LYP): 2.34 eV, direct, at Γ. On this structure r²SCAN's gap is 1.61 eV, and direct."]}, "run_times": {"this_calculation": ["r²SCAN single point, 4 runs (2 atoms): from 1 s (9×9×9 k-mesh) to 4 s (6×6×6 k-mesh, spin-polarised) on 4 vCPUs (Intel Xeon), summing to 8 s.", "r²SCAN relaxation (2 atoms, 6×6×6 k-mesh, 3 steps): 3 s on 4 vCPUs (Intel Xeon).", "B3LYP relaxation (2 atoms, 5×5×5 k-mesh, 4 steps): 14 s on 16 vCPUs (Intel Xeon).", "r²SCAN single point with band energies, 2 runs (2 atoms, 6×6×6 k-mesh): 1 s (bands at 2 k-points) and 2 s (bands at 45 k-points) on 4 vCPUs (Intel Xeon).", "B3LYP single point (2 atoms, 6×6×6 k-mesh): 3 s on 16 vCPUs (Intel Xeon).", "Together these used 5.5 vCPU-minutes."]}}